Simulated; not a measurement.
{"formula": "Ag2BeSnS4", "space_group": "I-4", "property": "surface energy and band edges", "of": {"face": "(2 1 3)", "terminations": ["S, with S at 0.43 Å beneath it as cut", "Ag, with Ag at 0.51 Å beneath it as cut"]}, "method": {"name": "r²SCAN on a slab", "program": "dft"}, "notes": ["The cut isn't flat, but goes round some atoms.", "The cut breaks 6.1 Ag–S (2.55 to 2.57 Å), 2.4 Be–S (2.12 Å) and 1.2 Sn–S (2.42 Å) bonds per nm², for the two new faces together.", "The slab's two sides differ, so its energy and stress are their means, and any pair of numbers is in the order of the terminations.", "The slab is bare and stoichiometric. A learned potential (PET-OMat) chose its cut.", "The values leave out spin–orbit coupling.", "The remaining notes are on the crystal's structure and ground state.", "r²SCAN puts Cu's and Ag's filled d levels too high, so such a compound's gap is typically 0.6 to 1.1 eV too narrow, and can close."], "caution": "Some of these results are doubtful; see the notes after them.", "values": {"mean_surface_energy_J_per_m2": null, "ionisation_energy_eV": null, "electron_affinity_eV": null}, "structure": {"cell": {"a": 5.734, "c": 10.32}, "sites": [["Ag", "2a", 0, 0, 0], ["Ag", "2c", 0, 0.5, 0.25], ["Be", "2b", 0, 0, 0.5], ["Sn", "2d", 0, 0.5, 0.75], ["S", "8g", 0.2079, 0.2273, 0.6133]], "relaxed_in": "r²SCAN", "starting_structure": "a calculated one from the Alexandria database", "slab": {"atoms": 64, "thickness_A": 16.4, "surface_cell": {"a": 6.56, "b": 12.82, "gamma": 78.7}}}, "ground_state": {"method": "r²SCAN", "program": "dft", "energy_above_hull_meV_per_atom": 2, "magnetic_order": "none"}, "notes_on_the_results": {"notes": ["As cut, the slab has an electric field inside, from a polar cut or from charge that passes between its sides, and it wasn't relaxed. Another termination of this face needn't have one. Such a field tilts a slab's levels, and makes its energy depend on its thickness. So its figures are unreliable, and none is given as a value."], "on_the_method": {"known_error": "None applies, since it gives no value."}}, "run_times": {"this_property": ["The learned potential PET-OMat, first guess at the structure, which DFT may not use (8 atoms): 12 s on 4 vCPUs (AMD EPYC).", "The learned potential PET-OMat, screening and relaxations of candidate slabs, 6 runs (at most 128 atoms): from 66 s (1 face) to 9.2 min (14 faces) on 16 vCPUs, summing to 17 min.", "r²SCAN single point, 35 runs: from 15 s (32 atoms, 6 k-points, cell with vacuum) to 16 min (96 atoms, 35 k-points, cell with vacuum) on 16 vCPUs, summing to 80 min.", "r²SCAN single point, 12 runs: from 11 s (8 atoms, 96 k-points) to 52 s (32 atoms, 8 k-points, cell with vacuum) on 4 vCPUs (Intel Xeon), summing to 5.1 min.", "r²SCAN relaxation in a fixed cell, 6 runs (cell with vacuum): from 22 s (48 atoms, 6 k-points, 6 steps) to 75 s (48 atoms, 12 k-points, 7 steps) on 16 vCPUs, summing to 4.6 min.", "r²SCAN single point with band energies, 3 runs (48 atoms, cell with vacuum): from 89 s to 2.1 min (both of those: 15 k-points, bands at 22 k-points) on 16 vCPUs (Intel Xeon), summing to 5.2 min.", "r²SCAN single point with band energies, 2 runs (8 atoms, bands at 1 k-point): 9 s (5×5×5 k-mesh) and 10 s (4×4×4 k-mesh) on 4 vCPUs (Intel Xeon).", "HSE06 single point with band energies (8 atoms, 5×5×5 k-mesh, bands at 3 k-points): 51 s on 16 vCPUs (Intel Xeon).", "HSE06 single point, 3 runs (32 atoms, 6 k-points, cell with vacuum): 2.5 to 3.1 min each on 16 vCPUs (Intel Xeon), summing to 8.2 min.", "Together these used 31 vCPU-hours.", "These runs were for 11 cuts of its faces together."]}}